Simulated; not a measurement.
{"formula": "C14H32Gd2O28", "space_group": "P-1", "property": "effective masses", "method": {"name": "r²SCAN+rVV10 without spin–orbit coupling or phonons, as the bare bands' conductivity masses, averaged over each edge's carriers at 300 K", "program": "The DFT code and BoltzTraP2 26.3.1"}, "notes": ["A carrier's mass is the harmonic mean over directions.", "The distance to the next band is the least at one k-point, among the states within 0.1 eV of the edge.", "A density-of-states mass is that of one band with both spins which would hold as many carriers.", "Spin–orbit coupling on its heavy atoms can change the masses markedly.", "The moments are held in their order, which a real crystal may have lost at 300 K. Another order, even of nearly the same energy, can halve or double a heavy mass.", "Values are capped at 50 mₑ. A heavier mass is only rough, and the interpolation's noise can make it far too light.", "Coordinates of k are in the reciprocal axes of the conventional cell.", "The remaining notes are on the crystal's structure and ground state.", "The gap in r²SCAN+rVV10 is typically 20 to 30% too narrow, by our tests.", "r²SCAN+rVV10 can choose the wrong magnetic order, or give one to a crystal that really has none."], "caution": "Some of these results are doubtful; see the notes after them.", "structure": {"cell": {"a": 6.078, "b": 8.679, "c": 12.982, "alpha": 100.67, "beta": 101.69, "gamma": 96.91}, "sites": [["Gd", "2i", 0.2511, 0.2226, 0.224], ["H", "2i", 0.0613, 0.7514, 0.426], ["H", "2i", 0.1552, 0.64, 0.9976], ["H", "2i", 0.1173, 0.3554, 0.789], ["H", "2i", 0.1757, 0.1136, 0.6848], ["H", "2i", 0.1807, 0.9272, 0.3149], ["H", "2i", 0.1663, 0.3183, 0.4538], ["H", "2i", 0.2138, 0.5189, 0.0688], ["H", "2i", 0.2522, 0.9831, 0.5191], ["H", "2i", 0.3003, 0.591, 0.5005], ["H", "2i", 0.3697, 0.495, 0.7435], ["H", "2i", 0.2843, 0.4559, 0.8942], ["H", "2i", 0.3501, 0.758, 0.8579], ["H", "2i", 0.366, 0.2231, 0.8741], ["H", "2i", 0.4232, 0.3087, 0.6027], ["H", "2i", 0.46, 0.2082, 0.0306], ["H", "2i", 0.4656, 0.8965, 0.1112], ["C", "2i", 0.0511, 0.9297, 0.0185], ["C", "2i", 0.0795, 0.9527, 0.5302], ["C", "2i", 0.0906, 0.991, 0.6508], ["C", "2i", 0.2324, 0.8842, 0.7073], ["C", "2i", 0.2488, 0.5952, 0.2896], ["C", "2i", 0.3964, 0.5109, 0.4591], ["C", "2i", 0.4653, 0.576, 0.3668], ["O", "2i", -0.0023, 0.7979, 0.9534], ["O", "2i", 0, 0.2134, 0.5105], ["O", "2i", 0.1313, 0.0305, 0.3292], ["O", "2i", 0.1354, 0.7967, 0.7577], ["O", "2i", 0.158, 0.7165, 0.313], ["O", "2i", 0.1686, 0.4847, 0.2085], ["O", "2i", 0.1809, 0.9588, 0.1108], ["O", "2i", 0.2573, 0.5639, 0.0116], ["O", "2i", 0.2607, 0.3607, 0.4086], ["O", "2i", 0.2793, 0.3867, 0.8231], ["O", "2i", 0.3893, 0.1275, 0.9027], ["O", "2i", 0.4267, 0.5399, 0.6862], ["O", "2i", 0.4349, 0.8915, 0.6988], ["O", "2i", 0.4948, 0.2547, 0.1095]], "relaxed_in": "r²SCAN+rVV10", "starting_structure": "a measured one from the Crystallography Open Database"}, "values": {"electron_mass_mₑ": "over 50", "electron_masses_by_direction_mₑ": {"along a": 35, "at 8° from b": "over 50", "at 2° from the normal to the ab plane": "over 50"}, "electron_density_of_states_mass_mₑ": 11, "effective_density_of_conduction_states_at_300_K_per_cm3": 9.6e+20, "conduction_bottom_at": "zone-boundary point k = (0, 0, 0.5)", "distance_to_the_next_conduction_band_of_its_spin_eV": 0.59, "distance_to_the_conduction_bottom_of_the_other_spin_eV": 0.04, "hole_mass_mₑ": 14, "hole_masses_by_direction_mₑ": {"at 9° from [111]": 7.4, "at 13° from a": 16, "at 14° from [01−1]": 46}, "hole_density_of_states_mass_mₑ": 8.5, "effective_density_of_valence_states_at_300_K_per_cm3": 6.2e+20, "valence_top_at": "zone-boundary point k = (0.5, −0.5, 0)", "distance_to_the_next_valence_band_of_its_spin_eV": 0.0, "distance_to_the_valence_top_of_the_other_spin_eV": 0.01}, "ground_state": {"method": "r²SCAN+rVV10", "program": "dft", "energy_above_hull_meV_per_atom": 91, "magnetic_order": "ferromagnetic", "kind_of_order_is_decided_in_this_method": false}, "notes_on_the_results": {"notes": ["Electrons, whose edge lies at the zone-boundary point k = (0, 0, 0.5): 35.4 mₑ along a, 390 at 8° from b and 910 at 2° from the normal to the ab plane, with a harmonic mean of 94. Their density-of-states mass, that of one band with both spins which would hold as many carriers as all their valleys do, is 11.4 mₑ. At the edge's own wavevector, the next band of its spin lies 0.60 eV higher. Among the states within 0.1 eV of the edge, that vertical distance falls to about 0.59 eV. The other spin's edge lies about 0.04 eV higher.", "The conduction bottom may be gadolinium's empty 4f level, as it chiefly was in 13 of the 29 crystals with Gd and a gap over 4 eV whose edges we analysed. The electrons' masses then depend strongly on where that level falls, and in one repeat a second code's was nearly three times as heavy.", "The remaining notes are on the crystal's structure and ground state.", "The magnetic order is undecided, since the lowest states are too close to rank with confidence."], "on_the_method": {"known_error": "We have no test on magnets or on bands as narrow as its electrons' and holes', whose masses depend strongly on the functional, and whose real carriers often hop as small polarons."}}, "run_times": {"this_property": ["r²SCAN+rVV10 single point with band energies, 8 runs (76 atoms, 72 k-points, spin-polarised): from 56 s (bands at 1 k-point) to 2.6 min (bands at 160 k-points) on 16 vCPUs (AMD EPYC), summing to 16 min.", "BoltzTraP2, band interpolation and Boltzmann transport (76 atoms, 18 bands, 231 irreducible k-points): 7 s on 4 vCPUs (AMD EPYC).", "Together these used 4.2 vCPU-hours."]}}